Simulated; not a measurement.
{"formula": "KTh2(PO4)3", "space_group": "C2/c", "property": "refractive index and optical absorption", "method": {"name": "r²SCAN by independent particles, moved to HSE06's gap, without excitons, local fields, phonons or spin–orbit coupling", "program": "dft", "known_error": "In our tests on 54 crystals with direct gaps over 1.2 eV, it missed the refractive index measured below the gap by 3% on average, while Abbe numbers were about a quarter too high, and absorption near the edge was often only half the measured."}, "notes": ["The onsets share the error of HSE06's gap. In our tests on 19 crystals other than halides to which it gave over 6 eV, HSE06 missed the measured gap, mostly an edge of absorption, by 0.65 eV on average, and was usually too narrow.", "The remaining notes are on the crystal's structure and ground state.", "The gap in r²SCAN is typically 20 to 30% too narrow, by our tests."], "structure": {"cell": {"a": 17.691, "b": 6.862, "c": 8.155, "beta": 101.89}, "sites": [["K", "4e", 0, 0.0993, 0.25], ["Th", "8f", 0.1538, 0.4071, 0.0341], ["P", "4e", 0, 0.5995, 0.25], ["P", "8f", 0.1903, 0.0882, 0.6847], ["O", "8f", 0.0256, 0.2787, 0.9093], ["O", "8f", 0.0714, 0.4697, 0.2457], ["O", "8f", 0.1419, 0.0967, 0.1569], ["O", "8f", 0.154, 0.2534, 0.5713], ["O", "8f", 0.2027, 0.151, 0.8723], ["O", "8f", 0.2249, 0.4523, 0.3296]], "relaxed_in": "r²SCAN", "starting_structure": "a measured one from the Crystallography Open Database"}, "values": {"refractive_index_at_long_wavelengths": 1.71, "electronic_permittivity": 2.93, "refractive_index_at_589_nm": 1.73, "refractive_index_at_589_nm_by_polarisation": {"at 34° from c": 1.71, "along b": 1.73, "at 46° from a": 1.74}, "birefringence_at_long_wavelengths": 0.034, "birefringence_at_589_nm": 0.035, "abbe_number": 69, "onset_of_direct_absorption_at_1_per_μm_eV": 7.16, "onset_above_band_gap_eV": 0.15, "onset_of_direct_absorption_at_10_per_μm_eV": 7.45, "direct_absorption_at_589_nm_per_μm": 0, "efficiency_of_an_ideal_solar_cell_0.5_μm_thick_by_direct_absorption_percent": 0.0}, "ground_state": {"method": "r²SCAN", "program": "dft", "energy_above_hull_meV_per_atom": 0, "magnetic_order": "none"}, "notes_on_the_results": {"notes": ["Every transition is moved up by 1.68 eV, which makes the least direct gap 7.03 eV, as in HSE06. The band gap in HSE06 is 7.01 eV, and without phonons nothing is absorbed between the two.", "The transition across r²SCAN's least direct gap, at Γ, is forbidden or nearly so: its Kane energy 2|p|²/m is under 0.01 eV. The first transition at that point whose mean Kane energy is 1 eV or more lies 2.04 eV higher.", "The polarisations' onsets lie close together: their spread, from where one reaches 1 per μm to where all do, is 0.08 eV.", "Up to 14 eV, the mean ε₂, smoothed, has peaks of 1.9 at 7.9 eV, 3.3 at 10.7 eV and 4.0 at 12.1 eV."]}, "run_times": {"this_property": ["HSE06 single point with band energies (36 atoms, 15 k-points, bands at 8 k-points): 61 s on 16 vCPUs (Intel Xeon).", "r²SCAN single point with independent-particle optics, 2 runs (36 atoms, 36 k-points): 17 s (1 k-point for the optics, 115 empty bands) and 12 min (153 empty bands) on 16 vCPUs (AMD EPYC).", "Together these used 3.6 vCPU-hours."]}}